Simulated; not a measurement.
{"formula": "Mg2WO5", "space_group": "Cmcm", "property": "Seebeck coefficient against doping and temperature", "of": {"carriers": "holes"}, "method": {"name": "Boltzmann equation at a constant relaxation time, on HSE06's bands with spin–orbit coupling, as our own script fitted them to its levels and r²SCAN's", "program": "The DFT code and BoltzTraP2 26.3.1", "known_error": "In our only tests with gaps over 1 eV in r²SCAN, on three oxides and TiCoSb, whose gaps reach 2.2 eV, it fell short of all 14 measured coefficients, typically by a third. Our checks add no k-points between the lines that a note describes, so a value can occasionally be off by several times what they show, above all where many bands cross near an edge, as in a supercell."}, "notes": ["Each mass is that of one parabolic band with as many holes and the same conductivity or Seebeck coefficient.", "The values without an axis are for grains of all orientations side by side.", "While one sign of carrier conducts, the coefficient depends on how the relaxation time changes with energy, and not on its length. The second set of values has scattering in proportion to the density of states, which in doped crystals missed measurements by more, nearly always falling short, and sometimes had the wrong sign.", "Doping only moves the Fermi level in the static crystal's bands, which is crude at 10²¹ per cm³. Phonon drag and polarons are left out, and whether the crystal can be so doped or so heated isn't calculated.", "The remaining notes are on the crystal's structure and ground state.", "The gap in r²SCAN is typically 20 to 30% too narrow, by our tests."], "caution": "Some of these results are doubtful; see the notes after them.", "structure": {"cell": {"a": 3.804, "b": 10.061, "c": 10.006}, "sites": [["Mg", "8f", 0, 0.1426, 0.0576], ["W", "4c", 0, 0.8223, 0.25], ["O", "4c", 0, 0.2838, 0.25], ["O", "8f", 0, 0.0446, 0.6243], ["O", "8f", 0, 0.2995, 0.5947]], "relaxed_in": "r²SCAN", "starting_structure": "a calculated one from the Alexandria database"}, "values": {"net_doping_per_cm3": [1e+18, 1e+19, 1e+20, 1e+21], "seebeck_coefficient_microvolt_per_K": {"300 K": [592, 394, 205, 73], "600 K": [695, 497, 303, 138], "900 K": [759, 561, 365, 184]}, "seebeck_coefficient_with_scattering_by_density_of_states_microvolt_per_K": {"300 K": [539, 342, 155, 21], "600 K": [625, 427, 232, 61], "900 K": [680, 482, 285, 103]}, "seebeck_coefficient_by_axis_microvolt_per_K": {"a": {"300 K": [582, 385, 196, 67], "600 K": [692, 495, 302, 151], "900 K": [781, 583, 388, 218]}, "b": {"300 K": [593, 396, 206, 67], "600 K": [690, 492, 297, 127], "900 K": [749, 551, 354, 171]}, "c": {"300 K": [592, 395, 206, null], "600 K": [701, 503, 309, null], "900 K": [null, null, null, null]}}, "conductivity_over_relaxation_time_1e18_per_ohm_m_s": {"300 K": [0.015, 0.15, 1.5, 13], "600 K": [0.013, 0.13, 1.3, 11], "900 K": [0.011, 0.11, 1.1, 9.6]}, "conductivity_over_relaxation_time_by_axis_1e18_per_ohm_m_s": {"a": {"300 K": [0.0047, 0.047, 0.45, 3.3], "600 K": [0.0038, 0.038, 0.37, 3.1], "900 K": [0.0033, 0.033, 0.33, 3.0]}, "b": {"300 K": [0.022, 0.22, 2.2, 19], "600 K": [0.019, 0.19, 1.9, 16], "900 K": [0.015, 0.15, 1.5, 13]}, "c": {"300 K": [0.019, 0.19, 1.8, null], "600 K": [0.017, 0.17, 1.6, null], "900 K": [null, null, null, null]}}, "fermi_level_below_the_valence_band_top_eV": {"300 K": [-0.11, -0.05, 0.02, 0.15], "600 K": [-0.29, -0.17, -0.04, 0.12], "900 K": [-0.49, -0.31, -0.13, 0.07]}, "conductivity_mass_in_electron_masses": {"300 K": [1.9, 1.9, 1.9, 2.2], "600 K": [2.1, 2.1, 2.2, 2.5], "900 K": [2.6, 2.6, 2.6, 2.9]}, "seebeck_mass_in_electron_masses": {"300 K": [2.1, 2.1, 2.2, 2.5], "600 K": [2.4, 2.4, 2.4, 2.7], "900 K": [2.6, 2.6, 2.6, 2.8]}, "highest_power_factor_over_relaxation_time_1e10_W_per_m_K2_s": {"300 K": null, "600 K": 21, "900 K": 32}, "doping_at_that_power_factor_per_cm3": {"300 K": null, "600 K": 1e+21, "900 K": 1e+21}, "seebeck_coefficient_at_that_power_factor_microvolt_per_K": {"300 K": null, "600 K": 138, "900 K": 184}, "gap_of_these_bands_eV": 3.88}, "ground_state": {"method": "r²SCAN", "program": "dft", "energy_above_hull_meV_per_atom": 74, "magnetic_order": "none"}, "notes_on_the_results": {"notes": ["The bands are r²SCAN's, corrected by a fit to HSE06's own levels at 41 k-points. Near the edges the fit misses a point that is left out of it by about 3 meV, on average.", "The bands have a gap of 3.88 eV, against a gap of 2.82 eV in r²SCAN with spin–orbit coupling.", "Within 0.3 eV of their top, the valence bands have maxima at Γ (one valley) and at the zone-boundary point k = (0.5, 0.5, 0) (2 valleys, 0.30 eV lower). Here k is in the reciprocal axes of the conventional cell. Valleys with a barrier of under 15 meV between them count as one. Where two bands cross, the interpolation can make the crossing look like a valley.", "The sums count the calculated bands' states within 1.2 eV of the band edges, with BoltzTraP2's limit on the Fermi function's argument (fd._FD_XMAX) set to 60. For the second set, our script finds the mean squared velocity at each energy in bins of 0.005 meV, on up to eight randomly shifted k-meshes.", "BoltzTraP2 interpolated the bands from 576 k-points that symmetry leaves distinct, and misses further points near the edges by about 1 meV. The crystal's lattice planes lie up to 10.0 Å apart, so each k-point near a band edge was put on a line of 16 across the zone, at right angles to those planes. As a check, the sums were repeated with lines of half as many, and with a Fourier series that is smoother from one line to the next, each time with other random shifts. That changes the given tables of Seebeck coefficients and conductivities by 4% or less, with a coefficient's size taken as at least 86 μV/K and at most 500. Any that it changes by over 5%, or doesn't give, is null, as is an axis's coefficient wherever its conductivity is. So is any mass or power factor that rests on one, or itself changes by over 10%, or whose best doping isn't settled.", "The highest power factor is sought among the dopings of 10¹⁷ to 10²¹ per cm³ that give the coefficient the carriers' own sign, and leave the Fermi level within 0.5 eV of the gap. At 600 and 900 K it is still rising at one of those limits."]}, "run_times": {"this_property": ["r²SCAN+SOC single point with band energies, 9 runs (16 atoms, 48 k-points): from 8 s (bands at 4 k-points) to 2.9 min (bands at 111 k-points) on 16 vCPUs, summing to 6.9 min.", "Gaussian-process model of a hybrid's correction to the bands, 3 runs: 2 s each on 4 vCPUs (Intel Xeon), summing to 6 s.", "HSE06+SOC single point with band energies, 2 runs (16 atoms, 24 k-points, light settings): 2.0 min (bands at 18 k-points) and 2.1 min (bands at 12 k-points) on 16 vCPUs (AMD EPYC).", "BoltzTraP2, band interpolation and Boltzmann transport, 3 runs (16 atoms, 12 bands): from 27 s (318 irreducible k-points) to 41 s (576 irreducible k-points) on 4 vCPUs (AMD EPYC), summing to 97 s.", "BoltzTraP2, band interpolation and search for valleys (16 atoms, 12 bands, 138 irreducible k-points): 2 s on 4 vCPUs (AMD EPYC).", "Together these used 3.1 vCPU-hours."]}}